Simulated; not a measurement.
{"formula": "Na4HgAs2", "space_group": "R-3m", "property": "phonon spectrum", "method": {"name": "harmonic phonons by finite displacements in r²SCAN+rVV10", "program": "The DFT code for the forces and phonopy 4.13 for the interpolation, with our own scripts for the force constants and sums", "known_error": "In our tests of r²SCAN on insulators without moments, the highest optical frequency at Γ, without any longitudinal shift, was typically 1.3% from the measured one (91 crystals) and the entropy at 298 K 1.2% (62), with nine in ten within about 6 and 4%, but one soft polar mode was 30% too low."}, "notes": ["The force constants are from frozen waves at 4 distinct wavevectors, on a superlattice that is at least 10 Å across.", "The LO–TO splitting is from Born charges and ε∞ found by perturbation theory with r²SCAN.", "The optical frequencies at Γ are without the shift of the longitudinal modes.", "The sums over the modes are given whether or not the crystal survives to each temperature, and leave out anharmonicity and thermal expansion.", "An instability between the calculated wavevectors could be missed, as could a weak one to a uniform strain.", "The Debye temperature is that of a Debye spectrum with the same mean frequency, and can lie far from the usual one, which rests on the sound waves.", "The dispersion's lines are in the reciprocal axes of the conventional cell, and run from Γ up to the wave that doubles the primitive cell. A point with * is interpolated, which is least sure for the lowest branches, and can make a real mode imaginary. At ζ = 0 the longitudinal modes have their shift for that direction.", "Wavevectors q are in the reciprocal axes of the conventional cell.", "The values leave out spin–orbit coupling.", "The remaining notes are on the crystal's structure and ground state.", "Without spin–orbit coupling, a narrow gap in r²SCAN+rVV10 of a compound of Sb, Te, Hg or Tl can be too wide as well as too narrow."], "structure": {"cell": {"a": 5.057, "c": 26.174}, "sites": [["Na", "6c", 0, 0, 0.2073], ["Na", "6c", 0, 0, 0.4012], ["Hg", "3a", 0, 0, 0], ["As", "6c", 0, 0, 0.0947]], "relaxed_in": "r²SCAN+rVV10", "starting_structure": "a calculated one, made by putting other elements into a structure from the Materials Project or the Crystallography Open Database and relaxing it with the learned potential PET-OMat"}, "values": {"has_imaginary_modes": false, "highest_frequency_cm-1": 259, "optical_frequencies_at_gamma_cm-1": [32, 32, 59, 59, 97, 101, 150, 154, 157, 157, 166, 166, 177, 177, 181, 181, 212, 235], "highest_longitudinal_frequency_at_gamma_cm-1": 259, "frequencies_at_zone_boundary_cm-1": {"q = (0, 0, 3/2)": [19, 19, 25, 25, 56, 57, 57, 97, 101, 144, 152, 155, 155, 169, 169, 178, 178, 179, 179, 227, 255], "q = (0, 1/2, 1)": [36, 42, 54, 75, 83, 86, 88, 114, 119, 119, 122, 131, 138, 160, 164, 172, 187, 197, 198, 217, 244], "q = (1/2, 0, 1/2)": [37, 37, 42, 78, 82, 88, 90, 115, 121, 123, 126, 127, 136, 161, 161, 189, 190, 194, 196, 209, 238]}, "dispersion_cm-1": {"(ζ, 0, 0)": {"ζ = 0": [0, 0, 0, 32, 32, 59, 60, 97, 101, 150, 154, 157, 166, 166, 168, 177, 181, 181, 202, 212, 235], "ζ = 3/8*": [36, 37, 41, 72, 82, 82, 86, 108, 121, 126, 128, 132, 140, 157, 164, 187, 188, 194, 201, 210, 238], "ζ = 3/4*": [37, 40, 47, 50, 72, 72, 78, 99, 107, 130, 139, 143, 151, 157, 162, 183, 185, 190, 196, 216, 247], "ζ = 9/8*": [23, 33, 39, 39, 51, 60, 63, 99, 100, 142, 146, 150, 158, 162, 166, 179, 183, 185, 187, 221, 253], "ζ = 3/2": [36, 42, 54, 75, 83, 86, 88, 114, 119, 119, 122, 131, 138, 160, 164, 172, 187, 197, 198, 217, 244]}, "(ζ, ζ, 0)": {"ζ = 0": [0, 0, 0, 32, 32, 59, 60, 97, 101, 150, 154, 157, 166, 166, 168, 177, 181, 181, 202, 212, 235], "ζ = 1/6*": [29, 35, 40, 64, 74, 77, 82, 101, 113, 130, 133, 138, 147, 161, 166, 187, 188, 189, 203, 210, 236], "ζ = 1/4*": [39, 40, 41, 81, 84, 91, 92, 105, 117, 122, 122, 129, 137, 162, 172, 186, 188, 188, 200, 210, 238], "ζ = 1/3*": [39, 42, 48, 83, 88, 97, 100, 106, 107, 115, 119, 130, 136, 162, 179, 181, 184, 189, 199, 211, 241], "ζ = 1/2": [36, 42, 54, 75, 83, 86, 88, 114, 119, 119, 122, 131, 138, 160, 164, 172, 187, 197, 198, 217, 244]}, "(0, 0, ζ)": {"ζ = 0": [0, 0, 0, 32, 32, 59, 59, 101, 101, 150, 157, 157, 166, 166, 166, 177, 177, 181, 181, 212, 259], "ζ = 3/8*": [6, 6, 19, 31, 31, 59, 59, 100, 102, 150, 156, 156, 163, 167, 167, 177, 177, 181, 181, 215, 259], "ζ = 3/4*": [12, 12, 29, 29, 37, 58, 58, 99, 101, 149, 156, 156, 157, 168, 168, 177, 177, 180, 180, 220, 257], "ζ = 9/8*": [17, 17, 27, 27, 51, 58, 58, 98, 101, 146, 152, 156, 156, 169, 169, 178, 178, 180, 180, 225, 256], "ζ = 3/2": [19, 19, 25, 25, 56, 57, 57, 97, 101, 144, 152, 155, 155, 169, 169, 178, 178, 179, 179, 227, 255]}}, "density_of_states": {"bin_width_cm-1": 20, "percent_of_modes": [0, 8, 8, 7, 11, 10, 12, 8, 8, 16, 6, 2, 3]}, "mean_frequency_cm-1": 129, "mean_frequency_by_element_cm-1": {"Na": 144, "Hg": 69, "As": 130}, "debye_temperature_of_the_mean_frequency_K": 248, "widest_gap_cm-1": 8, "branch_groups": [{"branches": 20, "range_cm-1": [0, 227], "kinetic_energy_percent": {"Na": 60, "As": 27, "Hg": 13}}, {"branches": 1, "range_cm-1": [235, 259], "kinetic_energy_percent": {"As": 59, "Hg": 34}}], "zero_point_energy_meV_per_atom": 24.1, "vibrational_free_energy_meV_per_atom": {"50 K": 23, "100 K": 17, "200 K": -9, "298 K": -46, "600 K": -202, "1000 K": -470}, "vibrational_entropy_J_per_K_mol_atoms": {"50 K": 6.6, "100 K": 16.7, "200 K": 31.3, "298 K": 40.7, "600 K": 57.7, "1000 K": 70.4}, "isochoric_heat_capacity_J_per_K_mol_atoms": {"50 K": 10.4, "100 K": 18.4, "200 K": 22.9, "298 K": 24.0, "600 K": 24.7, "1000 K": 24.9}, "isochoric_specific_heat_at_298_K_J_per_g_K": 0.38, "mean_on_site_force_constant_N_per_m": {"Na": 31, "Hg": 107, "As": 93}, "rms_displacement_along_one_axis_at_298_K_Å": {"Na": 0.163, "Hg": 0.144, "As": 0.13}, "rms_displacement_along_one_axis_at_0_K_Å": {"Na": 0.077, "Hg": 0.043, "As": 0.049}, "rms_displacement_by_axis_at_298_K_Å": {"Na": {"c": 0.185, "perpendicular to c": 0.151}, "Hg": {"c": 0.118, "perpendicular to c": 0.156}, "As": {"c": 0.119, "perpendicular to c": 0.135}}}, "ground_state": {"method": "r²SCAN+rVV10", "program": "dft", "energy_above_hull_meV_per_atom": 0, "magnetic_order": "none"}, "notes_on_the_results": {"notes": ["The zone's boundary is listed only where a wave doubles the cell. The softest mode there has 67% of its kinetic energy on As and 33% on Na, and moves the atoms mostly perpendicular to c."]}, "run_times": {"this_property": ["r²SCAN+rVV10 single point (7 atoms, 256 k-points): 16 s on 4 vCPUs (Intel Xeon).", "r²SCAN+rVV10 single point, 28 runs: from 7 s (7 atoms, 256 k-points) to 51 s (14 atoms, 128 k-points) on 16 vCPUs, summing to 11 min.", "r²SCAN DFPT permittivity and Born charges with their ground state (7 atoms, 108 k-points, further k-points of its own for the field's response): 31 s on 16 vCPUs (Intel Xeon).", "phonopy, phonon spectrum and thermal properties from given force constants (7 atoms): 3 s on 4 vCPUs (Intel Xeon).", "phonopy, phonon density of states from given force constants (7 atoms): 3 s on 4 vCPUs (Intel Xeon).", "phonopy, phonon dispersion from given force constants (7 atoms): 2 s on 4 vCPUs (Intel Xeon).", "Together these used 3.0 vCPU-hours."]}}